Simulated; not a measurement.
{"formula": "MgSn3Te4", "space_group": "P4/mmm", "property": "surface energy and work function", "of": {"face": "(1 0 0)", "terminations": ["half a plane of Sn2Te2, with MgSnTe2 at 2.22 Å beneath it as cut", "half a plane of Sn2Te2, with MgSnTe2 at 2.22 Å beneath it as cut"]}, "method": {"name": "r²SCAN+rVV10 on a slab", "program": "dft", "known_error": "In our r²SCAN tests, work functions were 0.2 eV too low on average and up to 0.7 (37 faces of 16 crystals), and five elements' mean surface energies within 21% of measurement; compounds' are untested."}, "notes": ["The surface stress is rough: in our test on one face of a metal, it went from 0.8 to 1.9 N/m with the mesh and the thickness.", "The cut leaves half of one plane on each side, and a face that ends in a whole plane can have very different values.", "The cut breaks 14.5 Sn–Te (3.06 to 3.15 Å) and 3.6 Mg–Te (3.13 Å) bonds per nm², for the two new faces together.", "The slab's two sides end in the same planes, but their atoms may lie differently, so its energy and stress are their means, and any pair of numbers has one for each.", "The slab is bare and stoichiometric. A learned potential (PET-OMat) chose its cut and starting positions, from which r²SCAN+rVV10 relaxed it, with its middle held. A reconstruction may have been missed, and no other thickness was tried.", "The values leave out spin–orbit coupling."], "caution": "Some of these results are doubtful; see the notes after them.", "structure": {"cell": {"a": 4.432, "c": 12.427}, "sites": [["Mg", "1a", 0, 0, 0], ["Sn", "1b", 0, 0, 0.5], ["Sn", "2h", 0.5, 0.5, 0.2464], ["Te", "1c", 0.5, 0.5, 0], ["Te", "1d", 0.5, 0.5, 0.5], ["Te", "2g", 0, 0, 0.2389]], "relaxed_in": "r²SCAN+rVV10", "starting_structure": "a calculated one from the Alexandria database", "slab": {"atoms": 24, "thickness_A": 13.3, "surface_cell": {"a": 4.43, "b": 12.43, "gamma": 90.0}}}, "values": {"mean_surface_energy_J_per_m2": 0.49, "work_function_eV": null, "mean_tensile_surface_stress_averaged_over_directions_N_per_m": 0.3, "outer_atoms_move_out_from_slab_middle_A": [{"Sn": 0.07, "Te": 0.04}, {"Sn": -0.14, "Te": -0.31}]}, "ground_state": {"method": "r²SCAN+rVV10", "program": "dft", "energy_above_hull_meV_per_atom": 32, "magnetic_order": "none"}, "notes_on_the_results": {"notes": ["The crystal has next to no gap, but the slab has one of 0.44 eV, and its Fermi level is taken at the middle of that. So its levels are unreliable, and aren't given as values.", "Another cut of this face gives 0.43 J/m², as the mean of its two sides."]}, "run_times": {"this_property": ["The learned potential PET-OMat, first guess at the structure, which DFT may not use (8 atoms): 11 s on 4 vCPUs (AMD EPYC).", "The learned potential PET-OMat, screening and relaxations of candidate slabs, 3 runs (at most 112 atoms): from 36 s (1 face) to 3.2 min (14 faces) on 16 vCPUs, summing to 4.4 min.", "r²SCAN+rVV10 relaxation in a fixed cell, 5 runs (cell with vacuum): from 10 s (8 atoms, 81 k-points, 4 steps) to 59 s (24 atoms, 27 k-points, 6 steps) on 16 vCPUs, summing to 2.9 min.", "r²SCAN+rVV10 single point, 8 runs: from 11 s (8 atoms, 1,014 k-points) to 64 s (24 atoms, 65 k-points, cell with vacuum) on 16 vCPUs, summing to 4.3 min.", "r²SCAN+rVV10 single point (8 atoms, 169 k-points, cell with vacuum): 32 s on 4 vCPUs (Intel Xeon).", "r²SCAN+rVV10 single point with band energies, 5 runs (cell with vacuum): from 17 s (8 atoms, 169 k-points, bands at 23 k-points) to 64 s (24 atoms, 65 k-points, bands at 21 k-points) on 16 vCPUs (AMD EPYC), summing to 4.0 min.", "Together these used 4.2 vCPU-hours.", "These runs were for 5 cuts of its faces together."]}}